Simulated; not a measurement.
{"formula": "Pd2Au7", "space_group": "P-31m", "property": "electric field gradients and quadrupole couplings", "method": {"name": "r²SCAN", "program": "dft", "known_error": "These runs use's own PAW data, which differ from the ground state's."}, "notes": ["The gradients are for atoms at rest. Vzz is the tensor's principal value of largest size. A coupling is the size of eQVzz/h, for the isotope's tabulated quadrupole moment Q (Stone, IAEA, INDC(NDS)-0833, 2021). A site's number counts its element's sites in the structure's order.", "Spin–orbit coupling is left out, which can move the gradients at and beside Au. In our tests it moved some heavy elements' by next to nothing, and Bi's in Bi₂Se₃ by over half."], "caution": "Some of these results are doubtful; see the notes after them.", "structure": {"cell": {"a": 5.002, "c": 7.023}, "sites": [["Pd", "2c", "1/3", "2/3", 0], ["Au", "1a", 0, 0, 0], ["Au", "6k", 0.3357, 0, 0.329]], "relaxed_in": "r²SCAN", "starting_structure": "a calculated one from the Alexandria database"}, "values": {"sites": {"Pd": {"Vzz_1e21_V_per_m2": null}, "Au1": {"Vzz_1e21_V_per_m2": 2.2, "asymmetry": 0.0, "Vzz_axis": "along c", "isotope": "197Au", "quadrupole_coupling_size_MHz": 29.1, "highest_NQR_line_MHz": 14.5}, "Au2": {"Vzz_1e21_V_per_m2": 1.26, "asymmetry": 0.39, "Vzz_axis": "at 84° to its shortest bond (to Pd)", "isotope": "197Au", "quadrupole_coupling_size_MHz": 16.7, "highest_NQR_line_MHz": 8.54}}}, "ground_state": {"method": "r²SCAN", "program": "dft", "energy_above_hull_meV_per_atom": 21, "magnetic_order": "none"}, "notes_on_the_results": {"notes": ["In 10²¹ V/m², Vzz comes out as +0.23 (asymmetry 0.00) at Pd. That isn't given as a value, since it changes much with the k-points.", "At Au2, a coarser mesh of k-points changes the gradient by 10%.", "By Löwdin's projections in the DFT code, Au1's d orbitals hold 9.75 electrons, and dxy + dx²−y² − (dxz + dyz)/2 − dz² is +0.01, with z along the axis of Vzz; Au2's d orbitals hold 9.77 electrons, and dxy + dx²−y² − (dxz + dyz)/2 − dz² is 0.00, with z along the axis of Vzz. These counts move charge from anions to cations, so they compare only between sites with like neighbours, and to about 0.03 electron. A positive imbalance makes Vzz more positive, but uneven p orbitals, which aren't counted, often outweigh it.", "The gradient at Au1 and Au2 is less sure than the known error says. Those of linear gold(I) were 11 to 38% too small, and those of square-planar gold(III) up to 1.9 mm/s off, most of all where the measured one is near zero."]}, "run_times": {"this_property": ["r²SCAN single point with electric field gradients (9 atoms, 3,072 k-points): 99 s on 4 vCPUs (Intel Xeon).", "r²SCAN single point with electric field gradients on a coarser k-mesh as a check (9 atoms, 1,296 k-points): 28 s on 4 vCPUs (Intel Xeon).", "r²SCAN single point (9 atoms, 700 k-points): 30 s on 4 vCPUs (AMD EPYC).", "Together these used 10 vCPU-minutes."]}}